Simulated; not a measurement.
{"formula": "Fr2AgGaF6", "space_group": "Fm-3m", "property": "band gap", "method": {"name": "HSE06, without phonons or spin–orbit coupling, but for the values that name the coupling", "program": "dft"}, "notes": ["The change that spin–orbit coupling makes to the gap is from HSE06 made self-consistent with it.", "The remaining notes are on the crystal's structure and ground state.", "Nearly all the compounds of Fr from which the hull is built are copies of like elements' compounds, so a missing competing phase is likelier than usual."], "values": {"band_gap_eV": 4.79, "gap_type": "direct", "valence_top_at": "Γ", "conduction_bottom_at": "Γ", "least_direct_gap_eV": 4.79, "band_gap_with_spin_orbit_eV": 4.73, "least_direct_gap_with_spin_orbit_eV": 4.73}, "structure": {"cell": {"a": 8.903}, "sites": [["Fr", "8c", 0.25, 0.25, 0.25], ["Ag", "4a", 0, 0, 0], ["Ga", "4b", 0.5, 0.5, 0.5], ["F", "24e", 0.2848, 0, 0]], "relaxed_in": "r²SCAN", "starting_structure": "a guess, made by putting other elements into another crystal's structure, with its cell estimated from like compounds, by learned potentials and a fit to DFT's volumes"}, "ground_state": {"method": "r²SCAN", "program": "dft", "energy_above_hull_meV_per_atom": 0, "band_gap_eV": 3.35, "band_gap_with_spin_orbit_eV": 3.29, "magnetic_order": "none"}, "notes_on_the_results": {"notes": ["The valence bands are as high at X, to within 0.01 eV."], "on_the_method": {"known_error": "In our tests on ten ionic halides to which it gave 4 to 6 eV, HSE06 was 1.1 to 2.6 eV narrower than the measured band gap."}}, "run_times": {"this_property": ["HSE06 single point with band energies, 2 runs (10 atoms, 3×3×3 k-mesh): 10 s (bands at 1 k-point) and 12 s (bands at 3 k-points) on 16 vCPUs (Intel Xeon).", "HSE06+SOC single point with band energies (10 atoms, 3×3×3 k-mesh, bands at 1 k-point): 2.2 min on 32 vCPUs (Intel Xeon).", "Together these used 77 vCPU-minutes."]}}